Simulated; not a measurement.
{"formula": "V2O5", "space_group": "Cc", "property": "point defect", "of": {"defect": "Mo on V's site", "site": ["V", "4a", 0.2024, 0.2708, 0.7061]}, "method": {"name": "HSE06 supercell at one k-point, with the atoms held where r²SCAN left them after a search in PBEsol, and corrected for its size", "program": "VASP 6.6.1, with our DFT code for the band gap and the permittivities, and pydefect 0.10.1 for the correction"}, "notes": ["Charges from +1 to −1 were calculated, in a supercell of 70 atoms whose images lie 10.5 Å apart. There, at one mean-value k-point, away from Γ, VASP relaxed eleven defect structures with PBEsol, and then, with r²SCAN, the best at each charge that the defect held. A relaxation stops, often at its first step in the second functional, once it is predicted to gain under 4 meV more in the first or 8 meV in the second, and that gain is counted. One that runs out of steps may have up to 50 meV left. The size correction (after Kumagai and Oba) uses a static permittivity of 16 to 34 by axis. Of two sites it is on the one that is lowest at a charge of +1, by 0.21 eV in PBEsol. Its other charges were started only there, and on another site its levels may differ.", "Only the nearest neighbours are listed, so longer bonds may be left out.", "In such a compound of V, HSE06's gap may be too wide as well as too narrow, and the levels' depths err with it.", "The remaining notes are on the crystal's structure and ground state.", "The gap in r²SCAN is typically 20 to 30% too narrow, by our tests."], "caution": "Some of these results are doubtful; see the notes after them.", "structure": {"cell": {"a": 7.603, "b": 7.31, "c": 7.568, "beta": 116.41}, "sites": [["V", "4a", 0, 0.1266, 0], ["V", "4a", 0.2024, 0.2708, 0.7061], ["O", "4a", 0.1191, 0.2632, 0.9038], ["O", "4a", 0.1623, -0.0197, 0.1732], ["O", "4a", 0.3306, 0.5039, 0.3222], ["O", "4a", 0.3906, 0.245, 0.6119], ["O", "4a", 0.5167, 0.1575, 0.0203]], "relaxed_in": "r²SCAN", "starting_structure": "a calculated one from the Open Quantum Materials Database"}, "values": {"host_band_gap_eV": 2.98, "stable_charges": [1, 0], "further_charges_may_be_stable": true, "transition_levels": [{"charges": "+1/0", "above_valence_band_eV": 2.6, "below_conduction_band_eV": 0.38}]}, "ground_state": {"method": "r²SCAN", "program": "our DFT code", "energy_above_hull_meV_per_atom": 15, "magnetic_order": "none"}, "notes_on_the_results": {"notes": ["VASP then ran HSE06 on two of the defect's structures and on the perfect cell, with the atoms held. Those are the states that were stable in r²SCAN or might become so, with any other spin that lay lowest in PBEsol but that neither of the two could hold, and the hybrid hasn't tested any other charge. The valence-band top is the perfect cell's highest level, moved by r²SCAN's step from its k-point to the true top, and the gap of 3.0 eV is HSE06's by our DFT code.", "As the Fermi level rises through the gap, the defect's charge goes from +1 to 0. (+1/0) lies 2.60 eV above the valence-band top and 0.38 eV below the conduction-band bottom. No negative state was found to be stable in the gap (but no starting structure put a second electron into the first one's distortion).", "Counting from the valence-band top, the study from r²SCAN's energies, in the same gap, has (+1/0) at 2.71 eV. That study's energy at a charge of 0 isn't plain r²SCAN's, whose self-interaction tends to spread a carrier. The trapped electron's energy is taken from its orbital, as calculated in the same structure without that carrier. Not all of that study's levels are settled.", "At a charge of +1, it has 5 O at 1.66 to 1.94 Å, where V had 5 O at 1.57 to 1.92 Å. At a charge of 0, with one unpaired electron and 58% of the atoms' spin on one Mo, it has 5 O at 1.66 to 1.98 Å, where V had 5 O at 1.57 to 1.92 Å.", "At a charge of 0, HSE06 leaves a force of 0.9 eV/Å, net of any in the perfect cell, on an atom, so that state might gain up to some tenths of an eV by relaxing.", "Where Mo has a partly filled d or f shell, its levels are less sure, since its structures and spins come from semilocal functionals, and a hybrid too can misplace such a shell. At a charge of −1 the extra electrons spread widely from each of the search's usual starting structures that settled in PBEsol, whose conduction band lies too low. So four distorted starting structures were relaxed again at a k-point where that band lies 0.25 eV higher. None gave a settled structure with those electrons localised in the gap. A DX centre isn't ruled out.", "The remaining notes are on the crystal's structure and ground state.", "The crystal lies 15 meV per atom above another structure of this formula, one from our own calculations in space group P4/n."], "on_the_method": {"known_error": "Twenty donors' levels were 0.13 eV from measured ones on average, but the eight deeper than 0.1 eV were 0.3 off and the worst 1.2."}}, "run_times": {"this_property": ["Our DFT code, r²SCAN single point (14 atoms, 63 k-points): 11 s on 4 vCPUs (AMD EPYC).", "Our DFT code, HSE06 single point with band energies (14 atoms, 63 k-points, bands at 2 k-points): 73 s on 16 vCPUs (AMD EPYC).", "Our DFT code, r²SCAN single point with band energies (14 atoms, 96 k-points, bands at 4 k-points): 15 s on 4 vCPUs (AMD EPYC).", "Our DFT code, r²SCAN DFPT Γ-point phonons, permittivity and Born charges with their ground state (14 atoms, 100 k-points, further k-points of its own for the field's response): 50 s on 16 vCPUs (AMD EPYC).", "pydefect, finite-size charge corrections, 17 runs: 2 to 3 s each on 4 vCPUs, summing to 41 s.", "Its runs, timed or not, include those on the perfect crystal, and the semilocal search for the defect's structures."]}}